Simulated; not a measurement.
{"formula": "WOCl4", "space_group": "I4", "property": "a calculation that gave no result", "of": "relaxed structure and ground state", "method": {"name": "AM05", "program": "VASP 6.6.1", "in_general": "The crystal is relaxed with density functional theory in VASP, a plane-wave PAW code, using AM05, a GGA functional, with spin. DFT starts from a learned potential's guess (PET-MAD or PET-OMat) where that lies near the starting structure, and from the starting structure too where the guess goes far. A few collinear magnetic orders are tried wherever a moment survives, and the relaxation keeps the starting symmetry unless such an order lowers it. All this is at 0 K, for perfectly ordered crystals, without zero-point energy, spin–orbit coupling, a Hubbard U or long-range dispersion forces. VASP gives the energies, forces and stresses, and our own optimiser moves the atoms and the cell, with the stress corrected for the finite cutoff."}, "notes": ["Its times may leave out other runs that it had begun."], "structure": {"relaxed_in": null, "starting_structure": "a measured one from the Crystallography Open Database", "before_relaxation": {"space_group": "I4", "cell": {"a": 8.48, "c": 3.995}, "sites": [["W", "2a", 0, 0, 0], ["O", "2a", 0, 0, 0.455], ["Cl", "8c", 0.0669, 0.7416, 0.9211]]}}, "notes_on_the_results": {"notes": ["The electrons did not reach self-consistency."]}, "run_times": {"this_calculation": ["VASP, AM05 single point (6 atoms, 45 k-points, spin-polarised, light settings): 2.2 min on 16 vCPUs (Intel Xeon).", "The learned potential PET-OMat, finite-difference Hessian to precondition DFT's relaxation, 2 runs (6 atoms): 11 to 14 s each on 4 vCPUs (AMD EPYC).", "VASP, AM05 relaxation (6 atoms, 45 k-points, 14 steps): 15 min on 16 vCPUs (AMD EPYC).", "VASP, AM05 relaxation, with its SCF unconverged, 2 runs (6 atoms, 24 k-points): 7.4 to 17 min each on 16 vCPUs.", "VASP, check of an input that wasn't run, unfinished: 1 s on 16 vCPUs (Intel Xeon).", "Together these used 11 vCPU-hours."]}}